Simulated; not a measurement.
{"formula": "Y5Co2", "space_group": "C2/c", "property": "Bader charges", "method": {"name": "r²SCAN, with Bader's analysis of the density", "program": "our DFT code", "known_error": "In our tests on over 100 crystals, our DFT code's and VASP's mean charges of an element differed by 0.01 e in the median, and by about 0.3 e at most, in perchlorates, where our DFT code's match a calculation with all the electrons."}, "notes": ["Sites are numbered by element in the order of the structure's list, and are given only where an element's atoms differ by 0.05 e or more.", "A Bader charge is not an oxidation state: in a salt it's usually smaller, and in an alloy it also counts how the atoms share the space.", "Our own script averages the atoms' charges, and gives any maximum of the density on a bond between two like atoms of a non-metal or metalloid to those atoms.", "Electrons between the atoms, as in an electride, count as an atom's unless the density has a maximum there.", "The remaining notes are on the crystal's structure and ground state.", "r²SCAN puts the magnetic metals Cr, Fe and Co too low in energy beside many of their compounds, so one that has been made can seem unstable, most of all where that element is among its competing phases.", "r²SCAN can give a metal moments that are too large, or that the real one lacks, and can choose the wrong order."], "values": {"mean_charges_e": {"Y": 1.07, "Co": -2.67}, "charges_of_unlike_sites_e": {"Y1": 1.2, "Y2": 1.13, "Y3": 0.94}, "mean_basin_volumes_Å3": {"Y": 21.8, "Co": 34.4}}, "structure": {"cell": {"a": 15.989, "b": 6.416, "c": 6.98, "beta": 96.52}, "sites": [["Y", "4e", 0, 0.0676, 0.25], ["Y", "8f", 0.0943, 0.3907, 0.9122], ["Y", "8f", 0.2156, 0.068, 0.3157], ["Co", "8f", 0.1121, 0.2166, 0.5734]], "relaxed_in": "r²SCAN", "starting_structure": "a calculated one from the Open Quantum Materials Database"}, "ground_state": {"method": "r²SCAN", "program": "our DFT code", "energy_above_hull_meV_per_atom": 34, "magnetic_order": "antiferromagnetic"}, "run_times": {"this_property": ["Our DFT code, r²SCAN single point with Bader charges (14 atoms, 240 k-points, spin-polarised): 2.7 min on 16 vCPUs (AMD EPYC)."]}}